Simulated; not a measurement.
{"material": "amorphous Hf₀.₈Al₀.₂O₁.₁₆N₀.₅ on GaN", "family": "amorphous insulators on GaN and silicon carbide", "design": {"channel": "GaN", "host": "Hf", "guest": "Al", "share": 0.2, "nitrogen": 0.3}, "what": "one periodic stack of amorphous Hf₀.₈Al₀.₂O₁.₁₆N₀.₅ and GaN(0001), with two interfaces", "formula": "Al8Ga120Hf32H18N142O52", "method": "Quenched from the melt with the learned potential PET-MAD, and partly relaxed in r²SCAN with the channel's inner planes held. The barriers use this stack's line-up, HSE06 edges for the channel, and dielectric-dependent PBE0 edges for the vibrating glass. The channel is two mirrored halves, whose backs are capped with hydrogen and face each other across a gap.", "check_against_measurements": {"summary": "Barriers for holes were compared with 18 photoemission values from three groups, mostly of simple oxides on GaN. A change of insulator within one group's values was 0.63 eV off, against 1.03 eV for predicting no change, but among the metal oxides alone it was hardly better than predicting no change. Barriers for electrons failed the same check (1.6 eV off, no better than no change), and oxynitrides, the interface's own dipole and the other properties are unchecked.", "properties": {"barrier for holes": {"bar": "missed, with an error in a change of 0.63 eV, where 0.5 was allowed and predicting no change gives 1.03", "least_change_taken_as_resolved": "0.65 eV"}}, "failed": {"barrier for electrons": "an error in a change of 1.63 eV, against a bar of 0.50 and 1.60 for predicting no change"}}, "known_limit": "Against 12 measured cases on GaN and SiC, ten of this method's conduction edges were within about 0.8 eV, as often high as low. MgO's was about 3 eV too low, and that of an oxide of Al and Ti 1.5 eV too high. So a change in the barrier for electrons between insulators was no better than predicting none.", "caveats": ["By our own rule, a cell is partly crystallised if its cations' strongest Bragg peak is over half a perfect crystal's. Glassy ones have 0.15 to 0.4 of it, and some lie between.", "The hybrid's gaps of these glasses can miss those of real films by about 2 eV either way. Silica's is 9.9 eV against a measured 8.9 (Afanas'ev and Stesmans, 2000), and MgO's barriers on GaN are 2.3 eV for holes and 0.1 for electrons, against a measured 1.2 and 2.8 (Supardan and colleagues, 2019)."], "against_photoemission": "This very pair wasn't compared. In the check's HfO₂ on GaN, the barrier for holes is 0.31 eV above the median of 2 series of measurements (whose values span 1.3 eV). Nitrogen moves the valence edge, and this design may miss by another amount.", "quench_ps": 13.8, "partly_crystallised": false, "strongest_bragg_peak_of_the_cations": 0.292, "barriers_ev": {"electrons": 0.88, "holes": 0.286}, "r2scan_gap_at_one_k_point_ev": 1.722, "largest_force_left_ev_angstrom": 0.121, "structure_from_learned_potential": {"lattice_angstrom": [[9.567, 5.524, 0.0], [-9.567, 5.524, 0.0], [0.0, 0.0, 44.295]], "sites_fractional": [["Ga", 0.9929, 0.4907, 0.6326], ["Ga", 0.1604, 0.826, 0.6323], ["Ga", 0.9929, 0.992, 0.6301], ["Ga", 0.1586, 0.3285, 0.6334], ["Ga", 0.3333, 0.6607, 0.6356], ["Ga", 0.3238, 0.1562, 0.6325], ["Ga", 0.493, 0.4944, 0.6338], ["Ga", 0.6641, 0.8277, 0.6361], ["Ga", 0.4934, 0.9891, 0.6292], ["Ga", 0.662, 0.3261, 0.6313], ["Ga", 0.8275, 0.6582, 0.6346], ["Ga", 0.8267, 0.1592, 0.6321], ["N", 0.1638, 0.6598, 0.6202], ["N", 0.3259, 0.9926, 0.6176], ["N", 0.1617, 0.1627, 0.6191], ["N", 0.3272, 0.494, 0.6191], ["N", 0.4982, 0.8237, 0.6188], ["N", 0.4924, 0.3259, 0.62], ["N", 0.6615, 0.6612, 0.6197], ["N", 0.826, 0.9905, 0.618], ["N", 0.6601, 0.1595, 0.6176], ["N", 0.8285, 0.4928, 0.6184], ["N", 0.9935, 0.824, 0.6184], ["N", 0.9946, 0.3278, 0.6178], ["Ga", 0.167, 0.6657, 0.5753], ["Ga", 0.332, 0.9992, 0.5739], ["Ga", 0.1664, 0.167, 0.5745], ["Ga", 0.3327, 0.4997, 0.5752], ["Ga", 0.5003, 0.8308, 0.5747], ["Ga", 0.499, 0.333, 0.5749], ["Ga", 0.6663, 0.6667, 0.5755], ["Ga", 0.8314, 0.9982, 0.5744], ["Ga", 0.6666, 0.1662, 0.5739], ["Ga", 0.8333, 0.4998, 0.5745], ["Ga", 0.9989, 0.8313, 0.5744], ["Ga", 0.9997, 0.3329, 0.5744], ["N", 0.0, 0.5, 0.5603], ["N", 0.1667, 0.8333, 0.5603], ["N", 0.0, 0.0, 0.5603], ["N", 0.1667, 0.3333, 0.5603], ["N", 0.3333, 0.6667, 0.5603], ["N", 0.3333, 0.1667, 0.5603], ["N", 0.5, 0.5, 0.5603], ["N", 0.6667, 0.8333, 0.5603], ["N", 0.5, 0.0, 0.5603], ["N", 0.6667, 0.3333, 0.5603], ["N", 0.8333, 0.6667, 0.5603], ["N", 0.8333, 0.1667, 0.5603], ["Ga", 0.0, 0.5, 0.5162], ["Ga", 0.1667, 0.8333, 0.5162], ["Ga", 0.0, 0.0, 0.5162], ["Ga", 0.1667, 0.3333, 0.5162], ["Ga", 0.3333, 0.6667, 0.5162], ["Ga", 0.3333, 0.1667, 0.5162], ["Ga", 0.5, 0.5, 0.5162], ["Ga", 0.6667, 0.8333, 0.5162], ["Ga", 0.5, 0.0, 0.5162], ["Ga", 0.6667, 0.3333, 0.5162], ["Ga", 0.8333, 0.6667, 0.5162], ["Ga", 0.8333, 0.1667, 0.5162], ["N", 0.1667, 0.6667, 0.5017], ["N", 0.3333, 1.0, 0.5017], ["N", 0.1667, 0.1667, 0.5017], ["N", 0.3333, 0.5, 0.5017], ["N", 0.5, 0.8333, 0.5017], ["N", 0.5, 0.3333, 0.5017], ["N", 0.6667, 0.6667, 0.5017], ["N", 0.8333, 1.0, 0.5017], ["N", 0.6667, 0.1667, 0.5017], ["N", 0.8333, 0.5, 0.5017], ["N", 0.0, 0.8333, 0.5017], ["N", 1.0, 0.3333, 0.5017], ["Ga", 0.1667, 0.6667, 0.4575], ["Ga", 0.3333, 1.0, 0.4575], ["Ga", 0.1667, 0.1667, 0.4575], ["Ga", 0.3333, 0.5, 0.4575], ["Ga", 0.5, 0.8333, 0.4575], ["Ga", 0.5, 0.3333, 0.4575], ["Ga", 0.6667, 0.6667, 0.4575], ["Ga", 0.8333, 1.0, 0.4575], ["Ga", 0.6667, 0.1667, 0.4575], ["Ga", 0.8333, 0.5, 0.4575], ["Ga", 0.0, 0.8333, 0.4575], ["Ga", 1.0, 0.3333, 0.4575], ["N", 0.0, 0.5, 0.4431], ["N", 0.1667, 0.8333, 0.4431], ["N", 0.0, 0.0, 0.4431], ["N", 0.1667, 0.3333, 0.4431], ["N", 0.3333, 0.6667, 0.4431], ["N", 0.3333, 0.1667, 0.4431], ["N", 0.5, 0.5, 0.4431], ["N", 0.6667, 0.8333, 0.4431], ["N", 0.5, 0.0, 0.4431], ["N", 0.6667, 0.3333, 0.4431], ["N", 0.8333, 0.6667, 0.4431], ["N", 0.8333, 0.1667, 0.4431], ["Ga", 0.0, 0.5, 0.3989], ["Ga", 0.1667, 0.8333, 0.3989], ["Ga", 0.0, 0.0, 0.3989], ["Ga", 0.1667, 0.3333, 0.3989], ["Ga", 0.3333, 0.6667, 0.3989], ["Ga", 0.3333, 0.1667, 0.3989], ["Ga", 0.5, 0.5, 0.3989], ["Ga", 0.6667, 0.8333, 0.3989], ["Ga", 0.5, 0.0, 0.3989], ["Ga", 0.6667, 0.3333, 0.3989], ["Ga", 0.8333, 0.6667, 0.3989], ["Ga", 0.8333, 0.1667, 0.3989], ["N", 0.1667, 0.6667, 0.3844], ["N", 0.3333, 1.0, 0.3844], ["N", 0.1667, 0.1667, 0.3844], ["N", 0.3333, 0.5, 0.3844], ["N", 0.5, 0.8333, 0.3844], ["N", 0.5, 0.3333, 0.3844], ["N", 0.6667, 0.6667, 0.3844], ["N", 0.8333, 1.0, 0.3844], ["N", 0.6667, 0.1667, 0.3844], ["N", 0.8333, 0.5, 0.3844], ["N", 0.0, 0.8333, 0.3844], ["N", 1.0, 0.3333, 0.3844], ["H", 0.3333, 1.0, 0.3614], ["H", 0.1667, 0.1667, 0.3614], ["H", 0.3333, 0.5, 0.3614], ["H", 0.5, 0.8333, 0.3614], ["H", 0.6667, 0.6667, 0.3614], ["H", 0.6667, 0.1667, 0.3614], ["H", 0.8333, 0.5, 0.3614], ["H", 0.0, 0.8333, 0.3614], ["H", 1.0, 0.3333, 0.3614], ["Ga", 0.0009, 0.5011, 0.998], ["Ga", 0.1686, 0.8382, 0.9998], ["Ga", 0.9906, 0.9937, 0.9986], ["Ga", 0.167, 0.3343, 0.9973], ["Ga", 0.3318, 0.6702, 0.9988], ["Ga", 0.3301, 0.1657, 0.0033], ["Ga", 0.4983, 0.4971, 0.0005], ["Ga", 0.6615, 0.8295, 0.9976], ["Ga", 0.505, 0.0007, 0.0018], ["Ga", 0.665, 0.3309, 0.0011], ["Ga", 0.8348, 0.6658, 0.9989], ["Ga", 0.8374, 0.1705, 0.0011], ["N", 0.1643, 0.6669, 0.0136], ["N", 0.337, 0.0014, 0.0149], ["N", 0.1595, 0.1636, 0.0142], ["N", 0.3318, 0.5007, 0.0134], ["N", 0.4994, 0.8315, 0.0149], ["N", 0.4984, 0.3331, 0.0157], ["N", 0.6673, 0.6651, 0.0133], ["N", 0.8271, 0.9978, 0.0139], ["N", 0.6698, 0.1676, 0.0152], ["N", 0.8346, 0.4995, 0.0132], ["N", 0.9989, 0.8327, 0.0144], ["N", 0.0028, 0.3378, 0.0138], ["Ga", 0.1664, 0.6664, 0.058], ["Ga", 0.3337, 0.9997, 0.0591], ["Ga", 0.1646, 0.1663, 0.0583], ["Ga", 0.3327, 0.4999, 0.0579], ["Ga", 0.5003, 0.8325, 0.0586], ["Ga", 0.5001, 0.3338, 0.0593], ["Ga", 0.6672, 0.6669, 0.058], ["Ga", 0.8324, 0.9992, 0.0581], ["Ga", 0.6673, 0.1668, 0.0591], ["Ga", 0.8343, 0.5006, 0.0581], ["Ga", 0.9999, 0.8335, 0.0583], ["Ga", 0.0011, 0.3346, 0.0582], ["N", 0.0, 0.5, 0.0731], ["N", 0.1667, 0.8333, 0.0731], ["N", 0.0, 0.0, 0.0731], ["N", 0.1667, 0.3333, 0.0731], ["N", 0.3333, 0.6667, 0.0731], ["N", 0.3333, 0.1667, 0.0731], ["N", 0.5, 0.5, 0.0731], ["N", 0.6667, 0.8333, 0.0731], ["N", 0.5, 0.0, 0.0731], ["N", 0.6667, 0.3333, 0.0731], ["N", 0.8333, 0.6667, 0.0731], ["N", 0.8333, 0.1667, 0.0731], ["Ga", 0.0, 0.5, 0.1173], ["Ga", 0.1667, 0.8333, 0.1173], ["Ga", 0.0, 0.0, 0.1173], ["Ga", 0.1667, 0.3333, 0.1173], ["Ga", 0.3333, 0.6667, 0.1173], ["Ga", 0.3333, 0.1667, 0.1173], ["Ga", 0.5, 0.5, 0.1173], ["Ga", 0.6667, 0.8333, 0.1173], ["Ga", 0.5, 0.0, 0.1173], ["Ga", 0.6667, 0.3333, 0.1173], ["Ga", 0.8333, 0.6667, 0.1173], ["Ga", 0.8333, 0.1667, 0.1173], ["N", 0.1667, 0.6667, 0.1317], ["N", 0.3333, 1.0, 0.1317], ["N", 0.1667, 0.1667, 0.1317], ["N", 0.3333, 0.5, 0.1317], ["N", 0.5, 0.8333, 0.1317], ["N", 0.5, 0.3333, 0.1317], ["N", 0.6667, 0.6667, 0.1317], ["N", 0.8333, 1.0, 0.1317], ["N", 0.6667, 0.1667, 0.1317], ["N", 0.8333, 0.5, 0.1317], ["N", 0.0, 0.8333, 0.1317], ["N", 1.0, 0.3333, 0.1317], ["Ga", 0.1667, 0.6667, 0.1759], ["Ga", 0.3333, 1.0, 0.1759], ["Ga", 0.1667, 0.1667, 0.1759], ["Ga", 0.3333, 0.5, 0.1759], ["Ga", 0.5, 0.8333, 0.1759], ["Ga", 0.5, 0.3333, 0.1759], ["Ga", 0.6667, 0.6667, 0.1759], ["Ga", 0.8333, 1.0, 0.1759], ["Ga", 0.6667, 0.1667, 0.1759], ["Ga", 0.8333, 0.5, 0.1759], ["Ga", 0.0, 0.8333, 0.1759], ["Ga", 1.0, 0.3333, 0.1759], ["N", 0.0, 0.5, 0.1903], ["N", 0.1667, 0.8333, 0.1903], ["N", 0.0, 0.0, 0.1903], ["N", 0.1667, 0.3333, 0.1903], ["N", 0.3333, 0.6667, 0.1903], ["N", 0.3333, 0.1667, 0.1903], ["N", 0.5, 0.5, 0.1903], ["N", 0.6667, 0.8333, 0.1903], ["N", 0.5, 0.0, 0.1903], ["N", 0.6667, 0.3333, 0.1903], ["N", 0.8333, 0.6667, 0.1903], ["N", 0.8333, 0.1667, 0.1903], ["Ga", 0.0, 0.5, 0.2345], ["Ga", 0.1667, 0.8333, 0.2345], ["Ga", 0.0, 0.0, 0.2345], ["Ga", 0.1667, 0.3333, 0.2345], ["Ga", 0.3333, 0.6667, 0.2345], ["Ga", 0.3333, 0.1667, 0.2345], ["Ga", 0.5, 0.5, 0.2345], ["Ga", 0.6667, 0.8333, 0.2345], ["Ga", 0.5, 0.0, 0.2345], ["Ga", 0.6667, 0.3333, 0.2345], ["Ga", 0.8333, 0.6667, 0.2345], ["Ga", 0.8333, 0.1667, 0.2345], ["N", 0.1667, 0.6667, 0.249], ["N", 0.3333, 1.0, 0.249], ["N", 0.1667, 0.1667, 0.249], ["N", 0.3333, 0.5, 0.249], ["N", 0.5, 0.8333, 0.249], ["N", 0.5, 0.3333, 0.249], ["N", 0.6667, 0.6667, 0.249], ["N", 0.8333, 1.0, 0.249], ["N", 0.6667, 0.1667, 0.249], ["N", 0.8333, 0.5, 0.249], ["N", 0.0, 0.8333, 0.249], ["N", 1.0, 0.3333, 0.249], ["H", 0.3333, 1.0, 0.272], ["H", 0.1667, 0.1667, 0.272], ["H", 0.3333, 0.5, 0.272], ["H", 0.5, 0.8333, 0.272], ["H", 0.6667, 0.6667, 0.272], ["H", 0.6667, 0.1667, 0.272], ["H", 0.8333, 0.5, 0.272], ["H", 0.0, 0.8333, 0.272], ["H", 1.0, 0.3333, 0.272], ["O", 0.9794, 0.6285, 0.7269], ["Hf", 0.4936, 0.3072, 0.936], ["Hf", 0.1437, 0.1474, 0.9405], ["O", 0.6491, 0.3011, 0.6742], ["Hf", 0.5588, 0.4856, 0.8741], ["O", 0.0062, 0.5005, 0.9524], ["O", 0.4893, 0.4847, 0.9574], ["Hf", 0.0726, 0.626, 0.8205], ["O", 0.095, 0.9688, 0.7281], ["O", 0.9918, 0.9808, 0.6725], ["O", 0.6783, 0.7962, 0.7981], ["O", 0.6465, 0.4599, 0.7253], ["Al", 0.5359, 0.6489, 0.8207], ["O", 0.3472, 0.6921, 0.9574], ["Hf", 0.5864, 0.1975, 0.8816], ["N", 0.2654, 0.2875, 0.7321], ["O", 0.8248, 0.1119, 0.8389], ["Hf", 0.6248, 0.9848, 0.8192], ["O", 0.6381, 0.3955, 0.9007], ["O", 0.9835, 0.481, 0.6758], ["O", 0.1097, 0.4485, 0.7929], ["N", 0.6185, 0.6653, 0.8999], ["Hf", 0.9543, 0.2532, 0.8064], ["Hf", 0.8208, 0.8148, 0.9311], ["O", 0.3993, 0.4992, 0.8431], ["N", 0.5377, 0.0597, 0.8457], ["Hf", 0.5049, 0.8476, 0.7025], ["Hf", 0.4524, 0.35, 0.7542], ["O", 0.3029, 0.1094, 0.6755], ["O", 0.5503, 0.797, 0.8473], ["O", 0.384, 0.6438, 0.7986], ["Hf", 0.6466, 0.1676, 0.7562], ["O", 0.6793, 0.6197, 0.8374], ["O", 0.3845, 0.3723, 0.8996], ["O", 0.5953, 0.0525, 0.7187], ["N", 0.7993, 0.6188, 0.6759], ["Hf", 0.1698, 0.6671, 0.6982], ["O", 0.02, 0.3149, 0.899], ["O", 0.971, 0.714, 0.8416], ["O", 0.5998, 0.2951, 0.7827], ["O", 0.4763, 0.4983, 0.6758], ["Al", 0.0042, 0.3423, 0.9396], ["N", 0.791, 0.9559, 0.9001], ["O", 0.954, 0.1132, 0.7211], ["O", 0.7695, 0.7482, 0.7394], ["N", 0.1357, 0.7034, 0.7784], ["O", 0.4736, 0.1874, 0.735], ["Hf", 0.8655, 0.8065, 0.819], ["Al", 0.8538, 0.0046, 0.6891], ["N", 0.8407, 0.1518, 0.673], ["Hf", 0.9677, 0.7845, 0.7557], ["N", 0.4228, 0.1097, 0.9102], ["Hf", 0.4471, 0.1412, 0.8171], ["Hf", 0.9697, 0.2938, 0.7019], ["O", 0.5305, 0.0011, 0.9593], ["N", 0.1473, 0.3217, 0.9545], ["O", 0.3121, 0.5734, 0.8992], ["Hf", 0.357, 0.7904, 0.7705], ["Hf", 0.3599, 0.9216, 0.9314], ["O", 0.6371, 0.315, 0.9607], ["Hf", 0.3063, 0.4575, 0.7065], ["Al", 0.2506, 0.4805, 0.8197], ["N", 0.3386, 0.6686, 0.6789], ["Hf", 0.1176, 0.8755, 0.8672], ["N", 0.6518, 0.8157, 0.9543], ["Hf", 0.4893, 0.1362, 0.6936], ["Al", 0.1334, 0.9712, 0.6894], ["O", 0.5564, 0.525, 0.7858], ["Hf", 0.6563, 0.6366, 0.7001], ["Hf", 0.0195, 0.5011, 0.7568], ["O", 0.1412, 0.8223, 0.6754], ["O", 0.2333, 0.8018, 0.841], ["Hf", 0.7024, 0.0294, 0.9352], ["N", 0.202, 0.7793, 0.8996], ["N", 0.5682, 0.327, 0.8425], ["O", 0.8823, 0.4362, 0.8085], ["O", 0.3266, 0.2089, 0.7903], ["N", 0.0153, 0.9282, 0.7879], ["N", 0.9676, 0.9836, 0.9555], ["Hf", 0.0388, 0.6958, 0.934], ["O", 0.85, 0.1944, 0.9577], ["O", 0.0467, 0.1769, 0.7797], ["Hf", 0.6994, 0.4634, 0.8098], ["O", 0.1292, 0.1578, 0.8955], ["O", 0.2601, 0.0529, 0.8404], ["N", 0.1245, 0.2807, 0.8369], ["O", 0.4865, 0.5581, 0.7334], ["Hf", 0.3189, 0.7319, 0.8733], ["Hf", 0.8021, 0.4673, 0.702], ["N", 0.8419, 0.3329, 0.7344], ["N", 0.1843, 0.8497, 0.9575], ["O", 0.4676, 0.9683, 0.6707], ["O", 0.9743, 0.7998, 0.9033], ["O", 0.1823, 0.5522, 0.8474], ["N", 0.6772, 0.836, 0.6818], ["O", 0.717, 0.1575, 0.9025], ["O", 0.8597, 0.6755, 0.956], ["O", 0.5268, 0.794, 0.7465], ["O", 0.763, 0.1303, 0.7857], ["Al", 0.6236, 0.8205, 0.8847], ["O", 0.8463, 0.6469, 0.7882], ["Hf", 0.1386, 0.1079, 0.8149], ["Hf", 0.216, 0.3767, 0.8818], ["Hf", 0.9407, 0.1018, 0.8739], ["N", 0.9835, 0.9669, 0.8486], ["O", 0.4923, 0.8512, 0.9035], ["O", 0.3196, 0.1766, 0.961], ["Hf", 0.4688, 0.6345, 0.9355], ["Al", 0.6081, 0.6936, 0.762], ["N", 0.1484, 0.4969, 0.7257], ["Al", 0.0972, 0.1308, 0.7438], ["N", 0.4806, 0.9895, 0.786], ["O", 0.1521, 0.3401, 0.6754], ["O", 0.3148, 0.8153, 0.7261]]}, "structure_after_r2scan": {"lattice_angstrom": [[9.567, 5.524, 0.0], [-9.567, 5.524, 0.0], [0.0, 0.0, 44.295]], "sites_fractional": [["Ga", 0.9958, 0.494, 0.6331], ["Ga", 0.1623, 0.8299, 0.6326], ["Ga", 0.9953, 0.9952, 0.6306], ["Ga", 0.1619, 0.332, 0.6339], ["Ga", 0.3366, 0.6646, 0.6361], ["Ga", 0.3268, 0.1598, 0.6329], ["Ga", 0.4957, 0.4982, 0.6343], ["Ga", 0.667, 0.8319, 0.6366], ["Ga", 0.4956, 0.9928, 0.6297], ["Ga", 0.6651, 0.3296, 0.6319], ["Ga", 0.8299, 0.6614, 0.6351], ["Ga", 0.8297, 0.1631, 0.6329], ["N", 0.1662, 0.6636, 0.6205], ["N", 0.328, 0.9957, 0.6178], ["N", 0.1643, 0.1656, 0.6193], ["N", 0.3299, 0.4972, 0.6193], ["N", 0.5008, 0.8278, 0.619], ["N", 0.4953, 0.3292, 0.6203], ["N", 0.6638, 0.6646, 0.6199], ["N", 0.8289, 0.9944, 0.6183], ["N", 0.6626, 0.1629, 0.6179], ["N", 0.8309, 0.4957, 0.6187], ["N", 0.9957, 0.8274, 0.6185], ["N", 0.9977, 0.3311, 0.6181], ["Ga", 0.1672, 0.666, 0.5755], ["Ga", 0.3323, 0.9994, 0.5741], ["Ga", 0.1666, 0.1674, 0.5748], ["Ga", 0.3329, 0.5001, 0.5754], ["Ga", 0.5006, 0.8313, 0.575], ["Ga", 0.4993, 0.3334, 0.5752], ["Ga", 0.6665, 0.6672, 0.5758], ["Ga", 0.8316, 0.9986, 0.5747], ["Ga", 0.6669, 0.1666, 0.5743], ["Ga", 0.8335, 0.5001, 0.5748], ["Ga", 0.9989, 0.8317, 0.5746], ["Ga", 1.0, 0.3332, 0.5747], ["N", 0.0, 0.5, 0.5603], ["N", 0.1667, 0.8333, 0.5603], ["N", 0.0, 0.0, 0.5603], ["N", 0.1667, 0.3333, 0.5603], ["N", 0.3333, 0.6667, 0.5603], ["N", 0.3333, 0.1667, 0.5603], ["N", 0.5, 0.5, 0.5603], ["N", 0.6667, 0.8333, 0.5603], ["N", 0.5, 0.0, 0.5603], ["N", 0.6667, 0.3333, 0.5603], ["N", 0.8333, 0.6667, 0.5603], ["N", 0.8333, 0.1667, 0.5603], ["Ga", 0.0, 0.5, 0.5162], ["Ga", 0.1667, 0.8333, 0.5162], ["Ga", 0.0, 0.0, 0.5162], ["Ga", 0.1667, 0.3333, 0.5162], ["Ga", 0.3333, 0.6667, 0.5162], ["Ga", 0.3333, 0.1667, 0.5162], ["Ga", 0.5, 0.5, 0.5162], ["Ga", 0.6667, 0.8333, 0.5162], ["Ga", 0.5, 0.0, 0.5162], ["Ga", 0.6667, 0.3333, 0.5162], ["Ga", 0.8333, 0.6667, 0.5162], ["Ga", 0.8333, 0.1667, 0.5162], ["N", 0.1667, 0.6667, 0.5017], ["N", 0.3333, 1.0, 0.5017], ["N", 0.1667, 0.1667, 0.5017], ["N", 0.3333, 0.5, 0.5017], ["N", 0.5, 0.8333, 0.5017], ["N", 0.5, 0.3333, 0.5017], ["N", 0.6667, 0.6667, 0.5017], ["N", 0.8333, 1.0, 0.5017], ["N", 0.6667, 0.1667, 0.5017], ["N", 0.8333, 0.5, 0.5017], ["N", 0.0, 0.8333, 0.5017], ["N", 1.0, 0.3333, 0.5017], ["Ga", 0.1667, 0.6667, 0.4575], ["Ga", 0.3333, 1.0, 0.4575], ["Ga", 0.1667, 0.1667, 0.4575], ["Ga", 0.3333, 0.5, 0.4575], ["Ga", 0.5, 0.8333, 0.4575], ["Ga", 0.5, 0.3333, 0.4575], ["Ga", 0.6667, 0.6667, 0.4575], ["Ga", 0.8333, 1.0, 0.4575], ["Ga", 0.6667, 0.1667, 0.4575], ["Ga", 0.8333, 0.5, 0.4575], ["Ga", 0.0, 0.8333, 0.4575], ["Ga", 1.0, 0.3333, 0.4575], ["N", 0.0, 0.5, 0.4431], ["N", 0.1667, 0.8333, 0.4431], ["N", 0.0, 0.0, 0.4431], ["N", 0.1667, 0.3333, 0.4431], ["N", 0.3333, 0.6667, 0.4431], ["N", 0.3333, 0.1667, 0.4431], ["N", 0.5, 0.5, 0.4431], ["N", 0.6667, 0.8333, 0.4431], ["N", 0.5, 0.0, 0.4431], ["N", 0.6667, 0.3333, 0.4431], ["N", 0.8333, 0.6667, 0.4431], ["N", 0.8333, 0.1667, 0.4431], ["Ga", 0.0, 0.5, 0.3989], ["Ga", 0.1667, 0.8333, 0.3989], ["Ga", 0.0, 0.0, 0.3989], ["Ga", 0.1667, 0.3333, 0.3989], ["Ga", 0.3333, 0.6667, 0.3989], ["Ga", 0.3333, 0.1667, 0.3989], ["Ga", 0.5, 0.5, 0.3989], ["Ga", 0.6667, 0.8333, 0.3989], ["Ga", 0.5, 0.0, 0.3989], ["Ga", 0.6667, 0.3333, 0.3989], ["Ga", 0.8333, 0.6667, 0.3989], ["Ga", 0.8333, 0.1667, 0.3989], ["N", 0.1667, 0.6667, 0.3844], ["N", 0.3333, 1.0, 0.3844], ["N", 0.1667, 0.1667, 0.3844], ["N", 0.3333, 0.5, 0.3844], ["N", 0.5, 0.8333, 0.3844], ["N", 0.5, 0.3333, 0.3844], ["N", 0.6667, 0.6667, 0.3844], ["N", 0.8333, 1.0, 0.3844], ["N", 0.6667, 0.1667, 0.3844], ["N", 0.8333, 0.5, 0.3844], ["N", 0.0, 0.8333, 0.3844], ["N", 1.0, 0.3333, 0.3844], ["H", 0.3333, 1.0, 0.3614], ["H", 0.1667, 0.1667, 0.3614], ["H", 0.3333, 0.5, 0.3614], ["H", 0.5, 0.8333, 0.3614], ["H", 0.6667, 0.6667, 0.3614], ["H", 0.6667, 0.1667, 0.3614], ["H", 0.8333, 0.5, 0.3614], ["H", 0.0, 0.8333, 0.3614], ["H", 1.0, 0.3333, 0.3614], ["Ga", 0.0048, 0.5058, 0.9983], ["Ga", 0.1728, 0.8421, 0.9999], ["Ga", 0.9954, 0.9986, 0.9986], ["Ga", 0.1705, 0.3386, 0.998], ["Ga", 0.3363, 0.6735, 0.9993], ["Ga", 0.3347, 0.1707, 0.0033], ["Ga", 0.5027, 0.5024, 0.0011], ["Ga", 0.6663, 0.8345, 0.9977], ["Ga", 0.5084, 0.0042, 0.002], ["Ga", 0.6687, 0.3355, 0.0014], ["Ga", 0.8397, 0.6707, 0.9988], ["Ga", 0.841, 0.1748, 0.0013], ["N", 0.1683, 0.6708, 0.0138], ["N", 0.3411, 0.006, 0.015], ["N", 0.1642, 0.1678, 0.0144], ["N", 0.3359, 0.5045, 0.0139], ["N", 0.5033, 0.8357, 0.0152], ["N", 0.5022, 0.3374, 0.0159], ["N", 0.6723, 0.6698, 0.0135], ["N", 0.8318, 0.0027, 0.0141], ["N", 0.6732, 0.1717, 0.0153], ["N", 0.8383, 0.5039, 0.0134], ["N", 0.0032, 0.837, 0.0145], ["N", 0.0056, 0.3419, 0.0142], ["Ga", 0.1668, 0.6668, 0.058], ["Ga", 0.3341, 0.0002, 0.059], ["Ga", 0.165, 0.1666, 0.0583], ["Ga", 0.3331, 0.5004, 0.058], ["Ga", 0.5007, 0.833, 0.0586], ["Ga", 0.5004, 0.3343, 0.0593], ["Ga", 0.6679, 0.6676, 0.0579], ["Ga", 0.8327, 0.9997, 0.0581], ["Ga", 0.6676, 0.1672, 0.059], ["Ga", 0.8348, 0.5013, 0.058], ["Ga", 0.0003, 0.834, 0.0582], ["Ga", 0.0013, 0.3351, 0.0583], ["N", 0.0, 0.5, 0.0731], ["N", 0.1667, 0.8333, 0.0731], ["N", 0.0, 0.0, 0.0731], ["N", 0.1667, 0.3333, 0.0731], ["N", 0.3333, 0.6667, 0.0731], ["N", 0.3333, 0.1667, 0.0731], ["N", 0.5, 0.5, 0.0731], ["N", 0.6667, 0.8333, 0.0731], ["N", 0.5, 0.0, 0.0731], ["N", 0.6667, 0.3333, 0.0731], ["N", 0.8333, 0.6667, 0.0731], ["N", 0.8333, 0.1667, 0.0731], ["Ga", 0.0, 0.5, 0.1173], ["Ga", 0.1667, 0.8333, 0.1173], ["Ga", 0.0, 0.0, 0.1173], ["Ga", 0.1667, 0.3333, 0.1173], ["Ga", 0.3333, 0.6667, 0.1173], ["Ga", 0.3333, 0.1667, 0.1173], ["Ga", 0.5, 0.5, 0.1173], ["Ga", 0.6667, 0.8333, 0.1173], ["Ga", 0.5, 0.0, 0.1173], ["Ga", 0.6667, 0.3333, 0.1173], ["Ga", 0.8333, 0.6667, 0.1173], ["Ga", 0.8333, 0.1667, 0.1173], ["N", 0.1667, 0.6667, 0.1317], ["N", 0.3333, 1.0, 0.1317], ["N", 0.1667, 0.1667, 0.1317], ["N", 0.3333, 0.5, 0.1317], ["N", 0.5, 0.8333, 0.1317], ["N", 0.5, 0.3333, 0.1317], ["N", 0.6667, 0.6667, 0.1317], ["N", 0.8333, 1.0, 0.1317], ["N", 0.6667, 0.1667, 0.1317], ["N", 0.8333, 0.5, 0.1317], ["N", 0.0, 0.8333, 0.1317], ["N", 1.0, 0.3333, 0.1317], ["Ga", 0.1667, 0.6667, 0.1759], ["Ga", 0.3333, 1.0, 0.1759], ["Ga", 0.1667, 0.1667, 0.1759], ["Ga", 0.3333, 0.5, 0.1759], ["Ga", 0.5, 0.8333, 0.1759], ["Ga", 0.5, 0.3333, 0.1759], ["Ga", 0.6667, 0.6667, 0.1759], ["Ga", 0.8333, 1.0, 0.1759], ["Ga", 0.6667, 0.1667, 0.1759], ["Ga", 0.8333, 0.5, 0.1759], ["Ga", 0.0, 0.8333, 0.1759], ["Ga", 1.0, 0.3333, 0.1759], ["N", 0.0, 0.5, 0.1903], ["N", 0.1667, 0.8333, 0.1903], ["N", 0.0, 0.0, 0.1903], ["N", 0.1667, 0.3333, 0.1903], ["N", 0.3333, 0.6667, 0.1903], ["N", 0.3333, 0.1667, 0.1903], ["N", 0.5, 0.5, 0.1903], ["N", 0.6667, 0.8333, 0.1903], ["N", 0.5, 0.0, 0.1903], ["N", 0.6667, 0.3333, 0.1903], ["N", 0.8333, 0.6667, 0.1903], ["N", 0.8333, 0.1667, 0.1903], ["Ga", 0.0, 0.5, 0.2345], ["Ga", 0.1667, 0.8333, 0.2345], ["Ga", 0.0, 0.0, 0.2345], ["Ga", 0.1667, 0.3333, 0.2345], ["Ga", 0.3333, 0.6667, 0.2345], ["Ga", 0.3333, 0.1667, 0.2345], ["Ga", 0.5, 0.5, 0.2345], ["Ga", 0.6667, 0.8333, 0.2345], ["Ga", 0.5, 0.0, 0.2345], ["Ga", 0.6667, 0.3333, 0.2345], ["Ga", 0.8333, 0.6667, 0.2345], ["Ga", 0.8333, 0.1667, 0.2345], ["N", 0.1667, 0.6667, 0.249], ["N", 0.3333, 1.0, 0.249], ["N", 0.1667, 0.1667, 0.249], ["N", 0.3333, 0.5, 0.249], ["N", 0.5, 0.8333, 0.249], ["N", 0.5, 0.3333, 0.249], ["N", 0.6667, 0.6667, 0.249], ["N", 0.8333, 1.0, 0.249], ["N", 0.6667, 0.1667, 0.249], ["N", 0.8333, 0.5, 0.249], ["N", 0.0, 0.8333, 0.249], ["N", 1.0, 0.3333, 0.249], ["H", 0.3333, 1.0, 0.272], ["H", 0.1667, 0.1667, 0.272], ["H", 0.3333, 0.5, 0.272], ["H", 0.5, 0.8333, 0.272], ["H", 0.6667, 0.6667, 0.272], ["H", 0.6667, 0.1667, 0.272], ["H", 0.8333, 0.5, 0.272], ["H", 0.0, 0.8333, 0.272], ["H", 1.0, 0.3333, 0.272], ["O", 0.9897, 0.639, 0.7267], ["Hf", 0.5026, 0.3218, 0.936], ["Hf", 0.1525, 0.1569, 0.9403], ["O", 0.6557, 0.3099, 0.6748], ["Hf", 0.5656, 0.4978, 0.8738], ["O", 0.0131, 0.5086, 0.9534], ["O", 0.4974, 0.4957, 0.9584], ["Hf", 0.0825, 0.6382, 0.8209], ["O", 0.1061, 0.9811, 0.7287], ["O", 0.9977, 0.9883, 0.6729], ["O", 0.6857, 0.8103, 0.7984], ["O", 0.6587, 0.4735, 0.7263], ["Al", 0.5425, 0.6568, 0.8196], ["O", 0.3554, 0.6936, 0.9583], ["Hf", 0.5976, 0.2122, 0.8818], ["N", 0.2721, 0.3003, 0.7336], ["O", 0.8314, 0.1214, 0.8392], ["Hf", 0.6324, 0.9956, 0.8195], ["O", 0.6448, 0.4084, 0.901], ["O", 0.9906, 0.4882, 0.676], ["O", 0.1153, 0.4643, 0.7939], ["N", 0.631, 0.678, 0.9002], ["Hf", 0.9598, 0.2655, 0.8068], ["Hf", 0.8316, 0.824, 0.9308], ["O", 0.4067, 0.5108, 0.843], ["N", 0.5457, 0.0711, 0.8463], ["Hf", 0.5125, 0.8593, 0.7027], ["Hf", 0.46, 0.3639, 0.755], ["O", 0.3089, 0.1179, 0.6758], ["O", 0.5569, 0.8078, 0.8481], ["O", 0.388, 0.6595, 0.7998], ["Hf", 0.6522, 0.1797, 0.7571], ["O", 0.6874, 0.6319, 0.8376], ["O", 0.3937, 0.3922, 0.9007], ["O", 0.5991, 0.0631, 0.7196], ["N", 0.8074, 0.6282, 0.6765], ["Hf", 0.1769, 0.6771, 0.698], ["O", 0.0284, 0.3308, 0.8999], ["O", 0.979, 0.7252, 0.842], ["O", 0.6091, 0.3107, 0.7832], ["O", 0.4847, 0.5082, 0.676], ["Al", 0.0091, 0.3499, 0.9401], ["N", 0.8026, 0.9691, 0.9008], ["O", 0.9604, 0.1209, 0.7217], ["O", 0.7788, 0.7612, 0.7394], ["N", 0.1406, 0.7183, 0.7783], ["O", 0.481, 0.2014, 0.7354], ["Hf", 0.8741, 0.82, 0.8196], ["Al", 0.86, 0.0118, 0.6898], ["N", 0.8461, 0.1588, 0.6739], ["Hf", 0.9839, 0.7973, 0.757], ["N", 0.4339, 0.1248, 0.9107], ["Hf", 0.4559, 0.1544, 0.8177], ["Hf", 0.9783, 0.3015, 0.7022], ["O", 0.5362, 0.0076, 0.9599], ["N", 0.1503, 0.3261, 0.9555], ["O", 0.3233, 0.5901, 0.8994], ["Hf", 0.3644, 0.805, 0.7704], ["Hf", 0.3702, 0.9353, 0.9309], ["O", 0.643, 0.3261, 0.9612], ["Hf", 0.315, 0.4682, 0.7068], ["Al", 0.2567, 0.4925, 0.8202], ["N", 0.3468, 0.6786, 0.6793], ["Hf", 0.1276, 0.887, 0.8668], ["N", 0.6619, 0.8241, 0.9547], ["Hf", 0.4963, 0.1469, 0.6944], ["Al", 0.1399, 0.9802, 0.6899], ["O", 0.5616, 0.5431, 0.7864], ["Hf", 0.6652, 0.6485, 0.7004], ["Hf", 0.0289, 0.5129, 0.7565], ["O", 0.1471, 0.8313, 0.6754], ["O", 0.2427, 0.8139, 0.8409], ["Hf", 0.7072, 0.0375, 0.9348], ["N", 0.2159, 0.7938, 0.8995], ["N", 0.5781, 0.3402, 0.8431], ["O", 0.8884, 0.4481, 0.8113], ["O", 0.3373, 0.2267, 0.7913], ["N", 0.0272, 0.9415, 0.7889], ["N", 0.9785, 0.9932, 0.9558], ["Hf", 0.0506, 0.7053, 0.9333], ["O", 0.8543, 0.2005, 0.9582], ["O", 0.0517, 0.1882, 0.7803], ["Hf", 0.7109, 0.4765, 0.8105], ["O", 0.1382, 0.1747, 0.8958], ["O", 0.2696, 0.0672, 0.8409], ["N", 0.129, 0.2937, 0.8376], ["O", 0.4949, 0.5691, 0.7334], ["Hf", 0.3344, 0.747, 0.8726], ["Hf", 0.8104, 0.4776, 0.7027], ["N", 0.8518, 0.3438, 0.735], ["N", 0.1942, 0.8563, 0.9577], ["O", 0.4756, 0.9793, 0.6711], ["O", 0.9868, 0.8115, 0.9036], ["O", 0.1912, 0.5643, 0.8486], ["N", 0.6832, 0.8448, 0.682], ["O", 0.7272, 0.1715, 0.903], ["O", 0.8722, 0.6866, 0.9563], ["O", 0.5343, 0.8061, 0.7469], ["O", 0.7687, 0.144, 0.7866], ["Al", 0.6359, 0.833, 0.8847], ["O", 0.8545, 0.6606, 0.7882], ["Hf", 0.1483, 0.1232, 0.8153], ["Hf", 0.2227, 0.3926, 0.8821], ["Hf", 0.9495, 0.1145, 0.8738], ["N", 0.994, 0.9798, 0.8491], ["O", 0.5061, 0.8657, 0.9045], ["O", 0.3278, 0.1875, 0.9613], ["Hf", 0.4778, 0.6431, 0.9352], ["Al", 0.6205, 0.7101, 0.7619], ["N", 0.1583, 0.5081, 0.726], ["Al", 0.1041, 0.1403, 0.7445], ["N", 0.488, 0.0033, 0.7864], ["O", 0.1605, 0.3479, 0.6757], ["O", 0.321, 0.8267, 0.7258]]}, "definitions": "The barrier for holes is the channel's valence edge less the insulator's, and that for electrons is the insulator's conduction edge less the channel's. By our own rule, the glass's valence edge passes over one filled level for every 20 anions, which in oxides usually puts it 0.2 to 0.7 eV under the highest, and with nitrogen can put it further. Its conduction edge passes over up to as many empty levels that are spread over fewer than ten atoms.", "run_times": ["r²SCAN and HSE06 on the channel's crystal (4 atoms): 11 s on 16 vCPUs (Intel Xeon).", "melt, quench and vibrations of the glass with PET-MAD, 6 runs (106 atoms): 945 to 2,847 s each on 4 vCPUs (AMD EPYC, Intel Xeon).", "r²SCAN relaxation of the glass in the DFT code, 6 runs (106 atoms): 215 to 670 s each on 16 vCPUs (AMD EPYC, Intel Xeon).", "levels of the glass in the DFT code, once with HSE06 and twice with dielectric-dependent PBE0, 6 runs (106 atoms): 436 to 1,176 s each on 16 vCPUs (AMD EPYC, Intel Xeon).", "melt and quench of the insulator on the channel with PET-MAD, 10 runs (282 atoms): 505 to 1,475 s each on 16 vCPUs (AMD EPYC, Intel Xeon).", "r²SCAN relaxation of the stack in the DFT code, 10 runs (372 atoms): 505 to 1,311 s each on 16 vCPUs (Intel Xeon)."]}